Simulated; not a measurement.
{"formula": "Bi2Mo3O12", "space_group": "P2_1/c", "property": "relaxed structure and ground state", "method": {"name": "PBEsol", "program": "dft", "in_general": "The crystal is relaxed with density functional theory in a plane-wave PAW code, using PBEsol, a GGA functional, with spin. DFT starts from a learned potential's guess (PET-MAD or PET-OMat) where that lies near the starting structure, and from the starting structure too where the guess goes far. A few collinear magnetic orders are tried wherever a moment survives, and the relaxation keeps the starting symmetry unless such an order lowers it. All this is at 0 K, for perfectly ordered crystals, without zero-point energy, spin–orbit coupling, a Hubbard U or long-range dispersion forces.", "caveats": ["Spin–orbit coupling, which is left out, may narrow this gap. In our tests on 266 insulators with bismuth, pooled over methods from PBE and r²SCAN to hybrids and G₀W₀, it took 0.45 eV off the gap in the median, and up to 1.7."]}, "values": {"volume_Å3_per_atom": 13.88, "density_g_per_cm3": 6.32, "formation_energy_eV_per_atom": -1.821, "band_gap_eV": 2.44, "least_direct_gap_eV": 2.47, "magnetic_order": "none"}, "structure": {"cell": {"a": 7.693, "b": 11.35, "c": 11.885, "beta": 114.56}, "sites": [["Bi", "4e", 0.0901, 0.1289, 0.4213], ["Bi", "4e", 0.2625, 0.6306, 0.7591], ["Mo", "4e", 0.0462, 0.6133, 0.4195], ["Mo", "4e", 0.2587, 0.1325, 0.7988], ["Mo", "4e", 0.4235, 0.6518, 0.1057], ["O", "4e", 0.0429, 0.209, 0.7988], ["O", "4e", 0.0615, 0.0525, 0.2395], ["O", "4e", 0.1251, 0.2115, 0.0763], ["O", "4e", 0.137, 0.5469, 0.5772], ["O", "4e", 0.1535, 0.0586, 0.656], ["O", "4e", 0.2219, 0.6954, 0.148], ["O", "4e", 0.2353, 0.7058, 0.4337], ["O", "4e", 0.2972, 0.56, 0.9761], ["O", "4e", 0.301, 0.0266, 0.9087], ["O", "4e", 0.3738, 0.2103, 0.4282], ["O", "4e", 0.4565, 0.0495, 0.2818], ["O", "4e", 0.4875, 0.185, 0.7958]], "relaxed_in": "PBEsol", "starting_structure": "a calculated one from the Materials Project", "before_relaxation": {"space_group": "P2_1/c", "cell": {"a": 7.695, "b": 11.408, "c": 11.848, "beta": 114.31}, "sites": [["Bi", "4e", 0.093, 0.1293, 0.4224], ["Bi", "4e", 0.2611, 0.6328, 0.7582], ["Mo", "4e", 0.0477, 0.6154, 0.4189], ["Mo", "4e", 0.2594, 0.1318, 0.7952], ["Mo", "4e", 0.4239, 0.6484, 0.1069], ["O", "4e", 0.0471, 0.2075, 0.8012], ["O", "4e", 0.059, 0.0517, 0.2384], ["O", "4e", 0.1244, 0.2119, 0.0769], ["O", "4e", 0.1421, 0.5485, 0.5752], ["O", "4e", 0.1526, 0.0575, 0.6535], ["O", "4e", 0.22, 0.6961, 0.1464], ["O", "4e", 0.2328, 0.7074, 0.4279], ["O", "4e", 0.297, 0.5578, 0.9777], ["O", "4e", 0.3105, 0.0272, 0.9056], ["O", "4e", 0.3785, 0.2068, 0.4307], ["O", "4e", 0.4579, 0.0479, 0.2802], ["O", "4e", 0.4831, 0.1889, 0.7897]]}}, "notes_on_the_results": {"notes": ["Relaxed Bi₂Mo₃O₁₂: space group P2_1/c, 68 atoms in the primitive cell, 13.88 Å³ per atom, 6.32 g/cm³", "Neighbours: Bi1 and Bi2 have 8 O at 2.18 to 2.86 Å. Mo1, Mo2 and Mo3 have 5 O (4 at 1.70 to 1.89 and 1 at 2.14 to 2.31 Å) [more O from 2.53 Å]. O1 and O6 have 1 Mo at 1.87 to 1.88 Å and 2 Bi at 2.28 to 2.33 Å. O2 has 1 Mo at 1.85 Å and 2 Bi at 2.25 and 2.54 Å. O3 and O11 have 1 Mo at 1.72 to 1.74 Å and 1 Bi at 2.48 to 2.52 Å (Mo–O–Bi 129 to 138°). O4, O10 and O12 have 2 Mo (1 at 1.87 to 1.89 and 1 at 2.14 to 2.31 Å) and 1 Bi at 2.18 to 2.36 Å. O5 and O8 have 1 Mo at 1.76 to 1.78 Å and 2 Bi at 2.59 to 2.74 Å. O7 has 1 Mo at 1.74 Å and 1 Bi at 2.86 Å (Mo–O–Bi 129°). O9 has 1 Mo at 1.70 Å. The shortest Mo–Mo distance is 3.31 Å, Bi–Mo 3.57 Å and Bi–Bi 3.82 Å.", "DFT ends in this structure from the starting structure.", "Formation energy: −1.821 eV per atom, from rhombohedral Bi (space group R-3m), bcc Mo (space group Im-3m) and O₂ molecules.", "Magnetism: no moments survive from a start with parallel spins.", "Band gap (PBEsol): 2.44 eV, indirect, from a point near k = (0.17, 0, 0.33) to Γ. At their nearest, the two edges' k-points lie 0.29 Å⁻¹ apart. The least direct gap is 2.47 eV, at a point near k = (0.09, 0, 0.29). Spin–orbit coupling, which is left out, may narrow this gap. In our tests on 266 insulators with bismuth, pooled over methods from PBE and r²SCAN to hybrids and G₀W₀, it took 0.45 eV off the gap in the median, and up to 1.7. Here k is in the reciprocal axes of the conventional cell."]}, "run_times": {"this_calculation": ["The learned potential PET-MAD, first guess at the structure, which DFT may not use (68 atoms): 33 s on 4 vCPUs (AMD EPYC).", "PBEsol single point, 4 runs (68 atoms): from 20 s (12 k-points, spin-polarised) to 29 s (48 k-points) on 16 vCPUs, summing to 1.7 min.", "PBEsol relaxation, 3 runs (68 atoms, 6 steps): from 28 s (12 k-points) to 34 s (8 k-points) on 16 vCPUs, summing to 92 s.", "PBEsol single point with band energies, 4 runs (68 atoms, 12 k-points): from 20 s (bands at 17 k-points) to 43 s (bands at 59 k-points) on 16 vCPUs (AMD EPYC), summing to 1.9 min.", "Together these used 84 vCPU-minutes."]}}